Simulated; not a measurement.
{"subject": "Diffusion of one Ni adatom at a B step (with a triangular microfacet) of Rh(111)", "series": ["Adatoms at a B step (with a triangular microfacet) of Rh(111), in which the adatom changes", "Ni adatoms at a B step (with a triangular microfacet) of metals' close-packed faces, in which the substrate's metal changes"], "substrate": "The cell has Rh₉₆ and one adatom, in 10.69 × 12.54 Å at 90°, and is 24.7 Å high. It was cut from the fcc crystal (a = 3.780 Å in PBEsol), with close-packed rows along x, and its lowest 48 atoms are held. The slab is the vicinal (3 3 2) face, whose straight steps have no kinks and lie only five or six rows apart. The clean slab was relaxed in each semilocal method, also from one random shake, which found nothing lower by over 0.02 eV. No other reconstruction was tried, whatever the real face does.", "method": {"PBEsol": "Plane-wave PAW in the DFT code, with a cutoff of 420 eV (the middle of a smooth one), 3 × 3 k-points centred on Γ, Gaussian smearing of 0.15 eV extrapolated to zero, and a dipole correction. Spin is collinear, with a free moment. Each site and saddle is converged to 0.03 eV/Å on DFT's own forces, and each saddle's DFT curvature along its path is negative or nearly zero, unless a doubt says otherwise. Forces had an SCF tolerance of 1e-6 eV an atom, which is looser than the default. Each energy had the default, and the program's search for lower electronic states. In a magnetic slab that search keeps the order of the slab's moments.", "r²SCAN+rVV10": "Converged in the same way at its own lattice constant (+0.2%), with a cutoff of 510 eV. Its points began at PBEsol's, and it had no search of its own for other sites or paths.", "RPBE": "Converged in the same way at its own lattice constant (+1.9%), with a cutoff of 420 eV. Its points began at PBEsol's, and it had no search of its own for other sites or paths.", "search": "The learned potential PET-OMat-S v1.0.0 and then PET-OMAD-S v1.0.0, corrected to this case's 32 PBEsol points, proposed the structures. From 19 unlike places it found 8 sites and traced 5 paths between sites, and 3 exchanges with one surface atom, of which DFT followed the lowest if it came within about 0.6 eV of the hops. Every energy here is DFT's, but which sites a saddle joins, and the stability of each point in other directions, rest on that corrected potential.", "left_out": "The energies have no zero-point or thermal part, and no spin–orbit coupling. The cell is neutral, and the surface has no defects but those named."}, "known_errors": ["Against 5 measured barriers along steps, r²SCAN+rVV10's median error is 35% (0.27 eV), and against 10 measured Ehrlich–Schwoebel barriers it is 0.15 eV (120% of their mean size), with 0.68 eV the worst. PBEsol's are 39% and 136%, and RPBE's 30% and 98%. Always guessing the median measured value would err by 18% and 0.05 eV (44%), so both miss our marks. It was noticed afterwards that one measured descent probably counts from a trap at the step's brink. Counted so, r²SCAN+rVV10's median error falls to 0.10 eV (85%), which still misses. Real steps have kinks, at which descent can be easier. On flat faces, mostly of metals, r²SCAN+rVV10's barriers have a median error of 26% against 87 measurements, which misses our mark of 20%.", "Against 26 measured adsorption energies of metal atoms, nearly all on metals, r²SCAN+rVV10's median error is 26% (0.53 eV; always guessing the measured median gives 15%), and it binds too strongly in 21. That misses our mark of 10%.", "A harder search from other starts, begun on another potential, was made for 7 random cases of this sort (1 slower one had not ended, and may do worse). It changed none of 27 barriers by over 0.03 eV, and 1 more had a value in only one of the searches. Rearranged structures are only met by chance, and it met one over 0.1 eV below the usual search's lowest in none of those cases.", "In 4 random cases at steps, one more layer with a finer k-mesh and more vacuum changed barriers by a mean of 0.02 eV (4% of their mean size) and at most 0.05 eV, and adsorption energies by a mean of 0.01 eV (1% or less of their mean size) and at most 0.01 eV. It changed one case's Ehrlich–Schwoebel barriers by more, from +0.09 to -0.06 eV by a hop, and from -0.07 to -0.16 by exchange. Wider terraces weren't tried. "], "meanings": "An adsorption energy is from the clean slab and the free atom, and is negative where the atom binds. The terrace's hop runs along the step, between the first and second rows behind the edge's own. A barrier for descending counts from the lowest site at the brink, or from the terrace's if the brink has none. An Ehrlich–Schwoebel barrier is the descent's saddle less that of the terrace's hop. In an exchange the adatom takes the place of an atom of the edge, and pushes it out to the step's foot. Exchange on the terrace and along the foot isn't covered, though on some (100) faces it is the terrace's easier move.", "doubts": ["Some of these results are doubtful; see the notes after them."], "energies_eV": {"barrier for hopping on the terrace": {"PBEsol": 0.174, "r²SCAN+rVV10": 0.207, "RPBE": 0.158}, "barrier for hopping along the step's foot": {"PBEsol": 0.554, "r²SCAN+rVV10": 0.445, "RPBE": 0.46}, "barrier for descending by a hop": {"PBEsol": 0.585, "r²SCAN+rVV10": 0.643, "RPBE": 0.481}, "Ehrlich–Schwoebel barrier, by a hop": {"PBEsol": 0.443, "r²SCAN+rVV10": 0.49, "RPBE": 0.342}, "barrier for descending by exchange": {"PBEsol": 0.508, "r²SCAN+rVV10": 0.475, "RPBE": 0.48}, "Ehrlich–Schwoebel barrier, by exchange": {"PBEsol": 0.366, "r²SCAN+rVV10": 0.322, "RPBE": 0.341}, "energy at the step's foot, from the terrace": {"PBEsol": -0.835, "r²SCAN+rVV10": -0.724, "RPBE": -0.634}, "adsorption energy at the step's foot": {"PBEsol": -5.109, "r²SCAN+rVV10": -4.526, "RPBE": -3.816}}, "agreement_between_methods": ["The barrier for hopping along the step's foot spans 0.109 eV among these 3 methods, or 22% of their mean size.", "The adsorption energy at the step's foot spans 1.293 eV among these 3 methods, or 29% of their mean size.", "Of descent by a hop and descent by exchange, descent by exchange is lower in PBEsol and r²SCAN+rVV10, while the two lie within 0.02 eV in RPBE.", "They agree on the sign of each energy that more than one of them gives."], "rates_per_second": {"about": "At 25, 100, 250 and 400 °C, for crossing one copy of that saddle from the site that its barrier counts from, by transition-state theory with no tunnelling or recrossing. Every method takes PBEsol's prefactors, which treat the adatom alone, on a held slab, as a quantum harmonic oscillator. The prefactors haven't been checked against measurements, and an error of 0.1 eV in a barrier changes a rate 49-fold at 25 °C and 5.6-fold at 400 °C.", "hopping on the terrace": {"prefactor": "2.5e12, 2.5e12, 2.5e12, 2.5e12 (from vibrations of 3.1, 3.5 and 6.8 THz at the site, and 4.3 and 6.9 THz across the saddle)", "note": "The barrier is under 3 kT from 400 °C in PBEsol and RPBE. The motion is then no longer by separate hops, and the rate is only a scale.", "PBEsol": "2.8e9, 1.1e10, 5.2e10, 1.2e11", "r²SCAN+rVV10": "7.8e8, 4.0e9, 2.5e10, 7.0e10", "RPBE": "5.3e9, 1.8e10, 7.4e10, 1.6e11", "fastest_over_slowest": "6.7, 4.6, 3, 2.3"}, "hopping along the step's foot": {"prefactor": "2.0e12, 2.0e12, 2.0e12, 2.0e12 (from vibrations of 2.5, 4.4 and 6.6 THz at the site, and 5.4 and 6.6 THz across the saddle)", "PBEsol": "8.7e2, 6.7e4, 9.3e6, 1.4e8", "r²SCAN+rVV10": "6.1e4, 2.0e6, 1.0e8, 9.5e8", "RPBE": "3.4e4, 1.2e6, 7.5e7, 7.3e8", "fastest_over_slowest": "70, 30, 11, 6.5"}, "descending by a hop": {"prefactor": "2.2e12, 2.2e12, 2.2e12, 2.2e12 (from vibrations of 2.9, 3.5 and 6.9 THz at the site, and 4.8 and 6.6 THz across the saddle)", "PBEsol": "2.9e2, 2.8e4, 5.1e6, 9.3e7", "r²SCAN+rVV10": "3.0e1, 4.6e3, 1.4e6, 3.4e7", "RPBE": "1.6e4, 7.1e5, 5.2e7, 5.6e8", "fastest_over_slowest": "5.5e2, 1.5e2, 36, 16"}, "descending by exchange": {"prefactor": "2.5e12, 2.5e12, 2.5e12, 2.5e12 (assumed to be that for hopping on the terrace, so these rates may be tenfold off or more)", "PBEsol": "6.4e3, 3.4e5, 3.2e7, 3.9e8", "r²SCAN+rVV10": "2.3e4, 9.5e5, 6.6e7, 6.9e8", "RPBE": "1.9e4, 8.1e5, 5.9e7, 6.3e8", "fastest_over_slowest": "3.6, 2.8, 2.1, 1.8"}}, "sites_and_saddles_in_PBEsol": {"terrace site": {"nearest_neighbours_A": "2 Rh at 2.37, 1 Rh at 2.39", "distance_beyond_the_edge's_row_A": -2.95, "height_over_the_edge's_row_A": 1.86, "most_displaced_atom_of_the_slab": "Rh, by 0.05 Å", "adatom's_Bader_charge_e": 0.17, "adatom's_Hirshfeld_moment_muB": 0.27, "cell's_moment_muB": 0.47, "change_in_the_work_function_eV": -0.29, "atoms_around_the_adatom_A": "Ni 0.00 0.00 0.00; Rh 1.37 1.02 -1.64; Rh -1.37 1.02 -1.64; Rh 0.00 -1.27 -2.03; Rh 0.00 3.23 -1.30; Rh 2.68 -1.24 -2.04; Rh -2.68 -1.24 -2.04"}, "saddle on the terrace": {"energy_over_the_terrace_site_eV": 0.174, "nearest_neighbours_A": "2 Rh at 2.31", "distance_beyond_the_edge's_row_A": -3.37, "height_over_the_edge's_row_A": 1.87, "most_displaced_atom_of_the_slab": "Rh, by 0.09 Å", "adatom's_Bader_charge_e": 0.17, "adatom's_Hirshfeld_moment_muB": 0.45, "cell's_moment_muB": 0.75, "change_in_the_work_function_eV": -0.28, "adatom's_rough_share_of_the_motion_along_the_path": 0.97, "atoms_around_the_adatom_A": "Ni 0.00 0.00 0.00; Rh 0.71 -0.88 -2.01; Rh -0.71 1.51 -1.60; Rh 1.97 1.41 -1.56; Rh -1.98 -0.81 -1.94; Rh 0.67 3.67 -1.24; Rh -0.68 -3.11 -2.38; Rh 3.35 -0.82 -1.98; Rh -3.36 1.43 -1.60; Rh -0.67 0.30 -3.98"}, "site at the brink": {"energy_over_the_terrace_site_eV": 0.033, "nearest_neighbours_A": "2 Rh at 2.37, 1 Rh at 2.42", "distance_beyond_the_edge's_row_A": -1.55, "height_over_the_edge's_row_A": 1.83, "most_displaced_atom_of_the_slab": "Rh, by 0.05 Å", "adatom's_Bader_charge_e": 0.16, "adatom's_Hirshfeld_moment_muB": 0.48, "cell's_moment_muB": 0.83, "change_in_the_work_function_eV": -0.27, "atoms_around_the_adatom_A": "Ni 0.00 0.00 0.00; Rh 1.38 -0.40 -1.88; Rh -1.38 -0.40 -1.88; Rh 0.00 1.87 -1.53; Rh 0.00 -2.63 -2.26; Rh -2.68 1.85 -1.53; Rh 2.68 1.85 -1.53; Rh 0.00 0.79 -3.86"}, "saddle of the descent by a hop": {"energy_over_the_terrace_site_eV": 0.617, "nearest_neighbours_A": "2 Rh at 2.27", "distance_beyond_the_edge's_row_A": 0.99, "height_over_the_edge's_row_A": 1.48, "most_displaced_atom_of_the_slab": "Rh, by 0.12 Å", "adatom's_Bader_charge_e": 0.14, "adatom's_Hirshfeld_moment_muB": 0.61, "cell's_moment_muB": 1.08, "change_in_the_work_function_eV": -0.23, "adatom's_rough_share_of_the_motion_along_the_path": 0.99, "atoms_around_the_adatom_A": "Ni 0.00 0.00 0.00; Rh -1.45 -0.71 -1.60; Rh 1.45 -0.71 -1.60; Rh 0.00 0.53 -3.45; Rh 0.00 -2.90 -1.96; Rh -4.03 -0.72 -1.63; Rh 4.03 -0.72 -1.63; Rh -1.33 2.81 -3.15; Rh 1.34 2.81 -3.15; Rh -2.67 0.55 -3.49; Rh 2.67 0.55 -3.49; Rh -2.68 -2.95 -1.98; Rh 2.68 -2.95 -1.98"}, "saddle of the descent by exchange": {"energy_over_the_terrace_site_eV": 0.54, "nearest_neighbours_A": "1 Rh at 2.29, 1 Rh at 2.35, 1 Rh at 2.36", "distance_beyond_the_edge's_row_A": -0.84, "height_over_the_edge's_row_A": 1.26, "most_displaced_atom_of_the_slab": "Rh, by 1.01 Å, with its neighbours 1 Ni at 2.29, 2 Rh at 2.47, 2 Rh at 2.75 Å", "adatom's_Bader_charge_e": 0.13, "adatom's_Hirshfeld_moment_muB": 0.33, "cell's_moment_muB": 0.75, "change_in_the_work_function_eV": -0.07, "adatom's_rough_share_of_the_motion_along_the_path": 0.33, "atoms_around_the_adatom_A": "Ni 0.00 0.00 0.00; Rh 0.00 2.05 -1.01; Rh 1.41 -1.22 -1.44; Rh -1.41 -1.22 -1.44; Rh 2.56 1.08 -1.09; Rh -2.57 1.08 -1.09; Rh 0.00 0.02 -3.34; Rh 0.00 -3.42 -1.82; Rh 1.38 2.30 -3.05; Rh -1.39 2.30 -3.05"}, "site at the step's foot": {"energy_over_the_terrace_site_eV": -0.835, "nearest_neighbours_A": "1 Rh at 2.38, 2 Rh at 2.52, 2 Rh at 2.55", "distance_beyond_the_edge's_row_A": 2.23, "height_over_the_edge's_row_A": -0.17, "most_displaced_atom_of_the_slab": "Rh, by 0.09 Å", "adatom's_Bader_charge_e": 0.15, "adatom's_Hirshfeld_moment_muB": 0.0, "change_in_the_work_function_eV": -0.03, "atoms_around_the_adatom_A": "Ni 0.00 0.00 0.00; Rh 0.00 -1.00 -2.16; Rh 1.34 1.29 -1.70; Rh -1.34 1.29 -1.70; Rh 1.33 -2.17 -0.21; Rh -1.34 -2.17 -0.21; Rh 2.68 -0.96 -2.08; Rh -2.69 -0.96 -2.08; Rh 0.00 3.56 -1.33"}, "saddle along the step's foot": {"energy_over_the_terrace_site_eV": -0.281, "nearest_neighbours_A": "2 Rh at 2.31, 2 Rh at 2.58", "distance_beyond_the_edge's_row_A": 2.16, "height_over_the_edge's_row_A": -0.17, "most_displaced_atom_of_the_slab": "Rh, by 0.16 Å", "adatom's_Bader_charge_e": 0.19, "adatom's_Hirshfeld_moment_muB": 0.59, "cell's_moment_muB": 1.05, "change_in_the_work_function_eV": -0.06, "adatom's_rough_share_of_the_motion_along_the_path": 0.96, "atoms_around_the_adatom_A": "Ni 0.00 0.00 0.00; Rh 0.00 1.47 -1.79; Rh 0.00 -2.31 -0.16; Rh 1.33 -0.89 -2.03; Rh -1.33 -0.89 -2.03; Rh 2.67 -2.17 -0.18; Rh -2.67 -2.17 -0.18; Rh 2.67 1.38 -1.73; Rh -2.67 1.38 -1.73; Rh 0.00 -3.23 -2.54; Rh 1.35 3.64 -1.34; Rh -1.35 3.64 -1.34; Rh 0.00 0.21 -4.12"}}, "clean_surface": {"work_function_eV": {"PBEsol": 5.09, "r²SCAN+rVV10": 5.02, "RPBE": 4.78}, "largest_Hirshfeld_moment_of_an_atom_muB": {"PBEsol": 0.0, "r²SCAN+rVV10": 0.73, "RPBE": 0.0}}, "free_atom": {"moment_muB": {"PBEsol": 2.0, "r²SCAN+rVV10": 2.0, "RPBE": 2.0}}, "notes_on_the_results": {"doubts": ["The clean slab is magnetic in r²SCAN+rVV10 (up to 0.73 μB on an atom), but not in PBEsol and RPBE. That magnetism may be an error of the functional, which its values then carry."]}, "run_times": ["r²SCAN+rVV10 relaxation of a bulk metal in the DFT code (1 atoms): 9 s on 8 vCPUs (AMD EPYC).", "r²SCAN+rVV10 relaxation of a clean slab (96 atoms): 7,066 s on 16 vCPUs (AMD EPYC).", "PBEsol relaxation of a bulk metal in the DFT code (1 atoms): 8 s on 8 vCPUs (AMD EPYC).", "PBEsol relaxation of a clean slab, 2 runs (96 atoms): 196 to 647 s each on 16 vCPUs (AMD EPYC).", "search for sites and paths on the learned potential PET-OMat-S v1.0.0 (97 atoms): 240 s on 8 vCPUs (AMD EPYC).", "PBEsol single points that steer the search in the DFT code, 8 runs (97 atoms): 271 to 689 s each on 16 vCPUs (AMD EPYC, AMD EPYC 9755, Intel Xeon).", "search for sites and paths on the learned potential PET-OMAD-S v1.0.0, corrected to the DFT points so far, 5 runs (97 atoms): 150 to 396 s each on 8 vCPUs (AMD EPYC, Intel Xeon).", "PBEsol points that settle a minimum, and its search for lower states, in the DFT code, 4 runs (97 atoms): 660 to 2,171 s each on 16 vCPUs (Intel Xeon).", "PBEsol points that settle a saddle, and its search for lower states, in the DFT code, 4 runs (97 atoms): 742 to 975 s each on 16 vCPUs (AMD EPYC, Intel Xeon).", "PBEsol single point of a clean slab, with the search for lower states, in the DFT code (96 atoms): 812 s on 16 vCPUs (AMD EPYC).", "PBEsol states of a free atom in the DFT code (1 atoms): 58 s on 8 vCPUs (AMD EPYC).", "PBEsol single points for the adatom's vibrations in the DFT code, 6 runs (97 atoms): 422 to 3,359 s each on 16 vCPUs (AMD EPYC, AMD EPYC 9755, Intel Xeon).", "r²SCAN+rVV10 single point of a clean slab, with the search for lower states, in the DFT code (96 atoms): 2,138 s on 16 vCPUs (Intel Xeon 6975P-C).", "r²SCAN+rVV10 states of a free atom in the DFT code (1 atoms): 150 s on 8 vCPUs (AMD EPYC).", "r²SCAN+rVV10 points that settle a minimum, and its search for lower states, in the DFT code, 3 runs (97 atoms): 878 to 2,129 s each on 32 vCPUs (AMD EPYC, Intel Xeon).", "r²SCAN+rVV10 points that settle a saddle, and its search for lower states, in the DFT code, 4 runs (97 atoms): 1,153 to 2,356 s each on 32 vCPUs (AMD EPYC, Intel Xeon).", "RPBE relaxation of a bulk metal in the DFT code (1 atoms): 8 s on 8 vCPUs (AMD EPYC).", "RPBE relaxation of a clean slab, 2 runs (96 atoms): 241 to 549 s each on 16 vCPUs (AMD EPYC).", "RPBE single point of a clean slab, with the search for lower states, in the DFT code (96 atoms): 771 s on 16 vCPUs (AMD EPYC).", "RPBE states of a free atom in the DFT code (1 atoms): 18 s on 8 vCPUs (AMD EPYC).", "RPBE points that settle a minimum, and its search for lower states, in the DFT code, 3 runs (97 atoms): 412 to 791 s each on 16 vCPUs (AMD EPYC, Intel Xeon).", "RPBE points that settle a saddle, and its search for lower states, in the DFT code, 4 runs (97 atoms): 601 to 1,458 s each on 16 vCPUs (AMD EPYC, Intel Xeon).", "r²SCAN+rVV10 points that settle a minimum, and its search for lower states, in the DFT code (97 atoms): 71 s on one H100.", "RPBE points that settle a minimum, and its search for lower states, in the DFT code (97 atoms): 32 s on one H100."]}